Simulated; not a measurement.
{"property": "core-level binding energies and their shifts (XPS)", "surface": "bare NiAl(110)", "species": "W(CO)6 (hexacarbonyltungsten), adsorbed whole. 2 of its C are each bonded to 1 Ni of the surface; 2 of its O are each bonded to 1 Al of the surface.", "structure_from": "r²SCAN+rVV10 in our DFT code relaxed it, after a search with a learned potential. It's the lowest structure found in which the adsorbate stays whole, but the search also met a lower product of a reaction. In that functional it lies at -0.96 eV from the clean slab and the free adsorbate.", "series": ["Core levels after adsorption of the metal carbonyls on bare NiAl(110), changing the metal", "Core levels after adsorption of compounds of W on bare NiAl(110), changing the ligands", "Core levels after adsorption of W(CO)6 on bare silicides and aluminides, changing the compound"], "slab": "The slab was cut from the bulk crystal, with 4 atomic layers. The lowest 2 are held at the bulk's places. Here its cell has 32 Ni, 32 Al, W, 6 C and 6 O in all, on 0.92 nm², which makes 1.08 of the added species per nm².", "definition": "A binding energy is the energy that takes one electron out of that atom's core shell, with the other electrons relaxed and the nuclei held, as in the main line of an X-ray photoelectron spectrum (XPS). It counts from the Fermi level. For a shift from a gas, the clean face's work function is added. A shift is this line less the other, so that a positive one is a higher binding energy. Its initial-state part is the change in the depth of the shell's Kohn–Sham level without a hole, and its final-state part is the rest, which is negative where the hole is better screened. Satellites, multiplets and vibrations are left out.", "method": "Plane-wave PAW DFT in VASP 6.6.1, in r²SCAN, RPBE and PBEsol, all on that one structure, with a cutoff of 450 eV, real-space projectors, Gaussian smearing of 0.15 eV, a Γ-centred 3×3 mesh, and the Coulomb kernel cut off across the vacuum. The PAW files are Ni, Al_GW, W_sv_GW, C and O. Each energy is the difference of two self-consistent total energies, with and without the hole (ΔSCF). The hole is spherical and has no spin, and the rest of the core is frozen. The runs have no spin. The electron goes to the Fermi level. Our own classical correction, for a charge and its mirror image with the calculated dipole, takes out the repulsion of the hole's periodic images. Charges are Bader's, from critic2, and count the hole's own. They're only a rough guide to a shift, since a hole makes its atom's basin swell, and the border between two atoms of one element moves easily. So a species' gain of Bader electrons overstates what the hole draws from the slab, most of all where its atom is bonded to the surface. A bond here is a distance within about 0.4 Å of the sum of two covalent radii.", "scale": "The calculation gives only differences, so each functional is made to match one measured line of each element, which no shift depends on: W 4f7/2 at 31.4 eV from the Fermi level in tungsten (as given by the X-Ray Data Booklet); O 1s at 539.9 eV in H2O gas (as given by Ozaki et al., 2016); C 1s at 290.84 eV in CH4 gas (as given by Wang and Chong, 2025); Ni 2p3/2 at 852.8 eV from the Fermi level in NiAl (as given by Hsu et al., 1988); Al 2p3/2 at 72.7 eV from the Fermi level in aluminium (as given by Preobrajenski et al., 2021).", "known_errors": "Our lab check was on faces of metals, clean and with atoms or small molecules. r²SCAN missed 19 measured shifts of the substrate's own top atoms by 0.07 eV on average, or 20% of their mean size (RPBE by 0.06 eV and PBEsol by 0.06 eV), and by 0.1 at most, and had the right sign in 15 of the 15 of 0.2 eV or more. It missed 34 binding energies by 0.20 eV on average, or 0.05% (RPBE by 0.26 eV and PBEsol by 0.27 eV), and by 0.7 at most. In a change of those from one species or surface to another it missed by 0.29 eV, or 23% of the changes' mean size. That met our own marks. It had no case like this one, with such a species on this sort of substrate, so these values' errors may be larger. A transition metal's own line in a compound is less sure: r²SCAN missed 6 measured shifts of Ti, Cr, Fe and Co between gases by 0.45 eV on average, or 18% (HSE06 by 0.30 eV). The scale of W and Al is set in a metallic crystal, and carries over to other materials less well. On such scales r²SCAN's binding energies of gases were off from measurements by -0.1 to +0.1 eV for Sn, -1.2 to -0.3 eV for Ti, -1.1 to -0.3 eV for Cr, +0.3 to +0.4 eV for Fe and +0.2 to +0.9 eV for Co (at most 0.3%), and no other element was tested. A distance between such a line and another element's has that error too, and shifts between like compounds should be surer. On the molecules by which we chose the PAW files, r²SCAN's shifts differed on average from those of all-electron PySCF, whose whole core relaxes, by 0.07 eV for W (1%; 4 molecules; 0.03 eV in the final-state part alone), 0.03 eV for O (2%; 8 molecules; 0.05 eV in the final-state part alone), 0.05 eV for C (1%; 10 molecules; 0.03 eV in the final-state part alone), 0.08 eV for Ni (8%; 3 molecules; 0.23 eV in the final-state part alone) and 0.15 eV for Al (6%; 6 molecules; 0.09 eV in the final-state part alone). In tests on Al, Cu or Ru, a line moved by 0.02 eV on average and 0.07 at most with the holes twice as far apart, at the same coverage (6 holes, in PBEsol); by 0.01 eV on average and 0.02 at most with a finer k-mesh (6 holes, in PBEsol); by 0.04 eV on average and 0.14 at most with a cutoff of 600 eV and exact projectors (6 holes, in r²SCAN). At the top of a tall species the holes' distance moved one by 0.11 eV. No thicker slab of a metal was tested. No shift of a surface species from a free molecule was checked against measurements, and such a one also has the error of the face's vacuum level. The lines are for this coverage, and include the field of the species in the other cells. In three PBEsol tests outside metals, a quarter of the coverage moved a line by 0.14 to 0.37 eV, or 14 to 27% of the species' change to the vacuum level. A line also depends on its structure: bonds 0.02 Å shorter moved one molecule's Hf 4f by 0.22 eV.", "substrate": {"about": "Its own lines are of a hole in a supercell of 128 atoms of the bulk crystal, at the slab's calculated lattice. The scales' crystals have lattices of their own, so even a pure metal's line can differ a little from the one that sets its scale.", "binding_energy_eV": {"Ni 2p3/2": {"r²SCAN": 852.87, "RPBE": 852.87, "PBEsol": 852.87}, "Al 2p3/2": {"r²SCAN": 72.42, "RPBE": 72.48, "PBEsol": 72.46}}, "clean_face's_work_function_eV": {"r²SCAN": 4.83, "RPBE": 4.62, "PBEsol": 4.81}, "work_function_with_the_species_in_r²SCAN_eV": 4.8}, "lines": [{"line": "W 4f7/2", "atom": "W1", "which_is": "W in W(CO)6, bonded to 6 C", "atoms_like_it_with_itself": 1, "bond_lengths_ang": {"C": [2.01, 2.01, 2.06, 2.06, 2.2, 2.2]}, "height_over_the_clean_face's_outermost_heavy_atom_ang": 2.5, "binding_energy_eV": {"r²SCAN": 31.94, "RPBE": 31.91, "PBEsol": 31.88}, "in_r²SCAN": {"bader_charge_without_and_with_the_hole_e": [1.5, 1.19], "species'_gain_of_bader_electrons_with_the_hole": 0.93, "correction_for_the_hole's_images_already_included_eV": -0.02}}, {"line": "O 1s", "atom": "O2", "which_is": "O in W(CO)6, bonded to C, and to Al of the surface", "atoms_like_it_with_itself": 2, "bond_lengths_ang": {"C": [1.24], "surface Al": [1.96]}, "height_over_the_clean_face's_outermost_heavy_atom_ang": 2.0, "binding_energy_eV": {"r²SCAN": 531.63, "RPBE": 531.6, "PBEsol": 531.74}, "in_r²SCAN": {"bader_charge_without_and_with_the_hole_e": [-1.31, -0.85], "species'_gain_of_bader_electrons_with_the_hole": 0.93, "correction_for_the_hole's_images_already_included_eV": 0.0}}, {"line": "C 1s", "atom": "C3", "which_is": "C in W(CO)6, bonded to O and W, and to Ni of the surface", "atoms_like_it_with_itself": 2, "bond_lengths_ang": {"O": [1.24], "W": [2.2], "surface Ni": [1.82]}, "height_over_the_clean_face's_outermost_heavy_atom_ang": 1.6, "binding_energy_eV": {"r²SCAN": 285.41, "RPBE": 285.35, "PBEsol": 285.57}, "in_r²SCAN": {"bader_charge_without_and_with_the_hole_e": [0.37, -0.36], "species'_gain_of_bader_electrons_with_the_hole": 1.15, "correction_for_the_hole's_images_already_included_eV": 0.0}}, {"line": "O 1s", "atom": "O4", "which_is": "O in W(CO)6, bonded to C", "atoms_like_it_with_itself": 4, "bond_lengths_ang": {"C": [1.15]}, "height_over_the_clean_face's_outermost_heavy_atom_ang": 3.3, "binding_energy_eV": {"r²SCAN": 532.66, "RPBE": 532.57, "PBEsol": 532.66}, "in_r²SCAN": {"bader_charge_without_and_with_the_hole_e": [-1.13, -0.73], "species'_gain_of_bader_electrons_with_the_hole": 0.92, "range_of_the_like_atoms'_initial-state_shifts_from_this_one_eV": [0.0, 0.14], "correction_for_the_hole's_images_already_included_eV": -0.01}}, {"line": "C 1s", "atom": "C5", "which_is": "C in W(CO)6, bonded to O and W", "atoms_like_it_with_itself": 4, "bond_lengths_ang": {"O": [1.15], "W": [2.06]}, "height_over_the_clean_face's_outermost_heavy_atom_ang": 2.8, "binding_energy_eV": {"r²SCAN": 286.2, "RPBE": 286.01, "PBEsol": 286.24}, "in_r²SCAN": {"bader_charge_without_and_with_the_hole_e": [0.8, 0.15], "species'_gain_of_bader_electrons_with_the_hole": 0.99, "range_of_the_like_atoms'_initial-state_shifts_from_this_one_eV": [0.0, 0.15], "correction_for_the_hole's_images_already_included_eV": 0.0}}, {"line": "Ni 2p3/2", "atom": "Ni6", "which_is": "surface Ni bonded to 6 Al and 4 Ni, and to C of the species", "atoms_like_it_with_itself": 2, "bond_lengths_ang": {"Al": [2.47, 2.5, 2.53, 2.56, 2.56, 2.56], "Ni": [2.85, 2.86, 2.87, 3.02], "species C": [1.82]}, "height_over_the_clean_face's_outermost_heavy_atom_ang": 0.0, "binding_energy_eV": {"r²SCAN": 853.6, "RPBE": 853.54, "PBEsol": 853.53}, "shifts": [{"from": "the substrate's own line", "eV": {"r²SCAN": 0.73, "RPBE": 0.67, "PBEsol": 0.66}, "initial-state_part_in_r²SCAN_eV": 0.72, "final-state_part_in_r²SCAN_eV": 0.01}], "in_r²SCAN": {"bader_charge_without_and_with_the_hole_e": [-1.22, -0.57], "correction_for_the_hole's_images_already_included_eV": 0.0}}, {"line": "Al 2p3/2", "atom": "Al7", "which_is": "surface Al bonded to 6 Ni and 4 Al, and to O of the species", "atoms_like_it_with_itself": 2, "bond_lengths_ang": {"Ni": [2.41, 2.49, 2.56, 2.56, 2.57, 2.61], "Al": [2.8, 2.9, 2.99, 3.02], "species O": [1.96]}, "height_over_the_clean_face's_outermost_heavy_atom_ang": 0.1, "binding_energy_eV": {"r²SCAN": 73.0, "RPBE": 73.02, "PBEsol": 72.99}, "shifts": [{"from": "the substrate's own line", "eV": {"r²SCAN": 0.58, "RPBE": 0.54, "PBEsol": 0.53}, "initial-state_part_in_r²SCAN_eV": 0.61, "final-state_part_in_r²SCAN_eV": -0.03}], "in_r²SCAN": {"bader_charge_without_and_with_the_hole_e": [1.83, 0.48], "correction_for_the_hole's_images_already_included_eV": 0.0}}], "agreement_of_the_functionals": {"shifts_whose_sign_they_agree_on": 2, "shifts_whose_sign_they_disagree_on": 0, "their_mean_span": "0.06 eV, or 9% of the shifts' mean size"}, "clean_face's_top_atoms'_binding_energies_in_r²SCAN_eV": ["Al bonded to 6 Ni and 4 Al, 0.0 Å deep: 72.25", "Ni bonded to 6 Al and 4 Ni, 0.2 Å deep: 852.50", "Al bonded to 8 Ni and 6 Al, 2.1 Å deep: 72.27", "Ni bonded to 8 Al and 6 Ni, 2.1 Å deep: 852.83"], "structure": {"about": "In Å, with z along the outward normal. The atoms with lines are numbered, and the rest of the species and the slab's nearest atoms follow.", "cell_ang": [[11.43, 0.0, 0.0], [-5.715, 8.082, 0.0], [0.0, 0.0, 21.0]], "atoms": ["W1 0.00 0.00 0.00", "O2 -2.65 -1.67 -0.55", "C3 -1.84 -0.80 -0.90", "O4 0.71 -3.01 0.76", "C5 0.46 -1.99 0.31", "Ni6 -1.51 -0.01 -2.50", "Al7 2.95 2.13 -2.43", "C 1.33 0.17 1.49", "O 2.09 0.23 2.34", "C -1.33 -0.17 1.49", "O -2.09 -0.24 2.35", "C -0.45 1.99 0.31", "O -0.69 3.01 0.76", "C 1.84 0.80 -0.90", "O 2.65 1.67 -0.55", "Ni 1.51 0.02 -2.51", "Al -2.95 -2.13 -2.43", "Ni 4.35 4.06 -2.75", "Al -2.87 -0.01 -4.57", "Ni 1.36 4.03 -2.75", "Al -2.92 2.05 -2.53", "Al -0.04 2.05 -2.55", "Ni 4.29 2.02 -4.60", "Al 0.00 0.00 -4.57", "Al 0.04 -2.04 -2.55", "Ni 4.35 0.00 -2.72", "Ni 1.45 2.01 -4.56", "Al 5.74 2.04 -2.49", "Ni -4.35 0.01 -2.72", "Ni -1.45 -2.00 -4.56", "Ni -1.45 1.97 -4.57", "Al 2.86 4.04 -4.61", "Al 2.86 0.01 -4.57", "Al 2.92 -2.05 -2.53"]}, "run_times": ["the ground state of a slab in VASP, in PBEsol and then RPBE and then r²SCAN (77 atoms): 1,757 s on 16 vCPUs (Intel Xeon).", "a core hole of a slab in VASP, in PBEsol and then RPBE and then r²SCAN, 7 runs (77 atoms): 970 to 1,943 s each on 16 vCPUs (AMD EPYC, Intel Xeon)."]}